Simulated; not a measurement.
{"formula": "CaAgZn2Al2", "space_group": "P-3m1", "property": "optical response and colour of a metal", "method": {"name": "r²SCAN", "program": "dft", "known_error": "In our tests on 21 metals, its reflectance near 633 nm missed the measured one by 4 percentage points in the median, but by 19 to 28 in copper, TiN and AuAl₂, and in an earlier test by 38 in VN."}, "notes": ["The spectrum is that of independent particles, without local fields or spin–orbit coupling. The free electrons' damping isn't calculated, but taken as 0.1 eV. The transitions between bands are smeared by 0.1 eV, and their lifetimes, which would smooth peaks and dips, are left out.", "A reflectance is a flat surface's at normal incidence, and the colour is that of its mirror reflection in daylight. They and ε are means over polarisations. The film is free-standing and has that mean ε, and the sunlight is AM1.5G. The sphere is far smaller than the wavelength, and a value for a range is a mean over photon energy. The dip is the lowest clear local minimum from 390 to 750 nm, and its place is only rough.", "The lowest plasmon is taken as the first energy at which ε₁ rises through zero with an ε₂ under 2, or under 5 if that zero is sharp. The strongest peak of energy loss can lie far higher. Over 8 eV ε₁ often grazes zero, so the plasmon can be many eV wide, and another zero could have counted. Its energy hasn't been tested against measurement."], "structure": {"cell": {"a": 4.339, "c": 7.027}, "sites": [["Ca", "1a", 0, 0, 0], ["Ag", "1b", 0, 0, 0.5], ["Zn", "2d", "1/3", "2/3", 0.277], ["Al", "2d", "1/3", "2/3", 0.6801]], "relaxed_in": "r²SCAN", "starting_structure": "a calculated one from the Alexandria database"}, "values": {"unscreened_plasma_energy_of_free_electrons_eV": 6.12, "least_unscreened_plasma_energy_over_polarisations_eV": 4.75, "polarisation_of_plasmon_and_onset": "across c", "lowest_plasmon_eV": 13.03, "interband_onset_eV": null, "reflectance_percent": {"450 nm": 57, "550 nm": 67, "633 nm": 67, "650 nm": 66}, "permittivity_at_633_nm": {"ε1": -6.8, "ε2": 28}, "dip_in_reflectance": {"wavelength_nm": 420, "reflectance_percent": 56}, "interband_ε2": {"0.5 eV": 42, "0.75 eV": 28, "1 eV": 25, "1.25 eV": 17, "1.5 eV": 19, "2 eV": 27, "3 eV": 14, "5 eV": 4.3}, "plasmonic_quality_−ε1/ε2_at_633_nm": 0.24, "colour_CIELAB": {"L*": 85, "a*": -1, "b*": 8, "C*": 8}, "sunlight_absorbed_by_an_opaque_piece_percent": 34, "daylight_through_a_10_nm_film_percent": 21, "width_of_hyperbolic_range_eV": 0.0, "absorption_of_a_small_sphere_in_water_um2_per_um3": {"400 to 700 nm": 15, "700 to 1350 nm": 5.1}, "mean_interband_ε2_from_800_to_2500_nm": 25}, "ground_state": {"method": "r²SCAN", "program": "dft", "energy_above_hull_meV_per_atom": 118, "magnetic_order": "none"}, "notes_on_the_results": {"notes": ["The free electrons' plasma energy is 6.12 eV (6.7 across c and 4.8 along c). The plasmon is given for light polarised across c, where the crystal conducts best. With the transitions between bands, the lowest plasmon lies at 13.03 eV, where that polarisation's ε₁ rises through zero and ε₂, with the free electrons' part, is 0.52.", "Up to 8 eV, the mean ε₂ of the transitions between bands has a local peak of 28 at 1.9 eV. For light polarised across c, the ε₂ of the transitions between bands is already over 1 at 0.3 eV, the lowest energy that is looked at, so no onset is given. A clear window, in which it stays under 1 just above the plasmon, is looked for only where the plasmon lies under 5 eV.", "At 633 nm, by axis, ε is −15 + 23i across c and 9.0 + 40i along c. Depending on the polarisation, it reflects 70% across c and 62% along c, a contrast of 8 points.", "Between 0.5 and 5 eV, a small sphere of it in water absorbs with its most prominent peak at 1.42 eV, where its cross-section for each volume is 7.7 μm² per μm³ and ε is 4.5 + 14i for the polarisation that absorbs most. By 5 eV that cross-section has risen further, to 125. The sphere's plasmon needs ε₁ near −3.5 and a small ε₂.", "From 1.06 eV to 2.02 eV, ε₁ is negative for one polarisation and positive for another. But to count as hyperbolic it has to be larger in size than ε₂ in both, and no such range is 0.05 eV wide. Within that stretch it comes nearest at 1.87 eV, where ε is −14 + 25i across c and 19 + 33i along c."]}, "run_times": {"this_property": ["r²SCAN single point with independent-particle optics (6 atoms, 600 k-points, 70 bands, k·p interpolation between the k-points): 84 s on 4 vCPUs (Intel Xeon)."]}}